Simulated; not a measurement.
{"formula": "RbSe2IO8", "space_group": "C2/m", "property": "electric field gradients and quadrupole couplings", "method": {"name": "r²SCAN", "program": "dft", "known_error": "In our tests on 74 crystals, 83 quadrupole couplings of various elements lay typically 10% from the measured ones, and within 25% four times in five, though small ones can be far off."}, "notes": ["The gradients are for atoms at rest. Vzz is the tensor's principal value of largest size. A coupling is the size of eQVzz/h, for the isotope's tabulated quadrupole moment Q (Stone, IAEA, INDC(NDS)-0833, 2021). A site's number counts its element's sites in the structure's order.", "Spin–orbit coupling is left out, which can move the gradients at and beside I. In our tests it moved some heavy elements' by next to nothing, and Bi's in Bi₂Se₃ by over half.", "The remaining notes are on the crystal's structure and ground state.", "The gap in r²SCAN is typically 20 to 30% too narrow, by our tests."], "structure": {"cell": {"a": 11.367, "b": 5.458, "c": 7.366, "beta": 117.61}, "sites": [["Rb", "2a", 0, 0, 0], ["Se", "4i", 0.2061, 0, 0.67], ["I", "2d", 0, 0.5, 0.5], ["O", "4i", 0.1749, 0, 0.4328], ["O", "4i", 0.358, 0, 0.8452], ["O", "8j", 0.1253, 0.2366, 0.7187]], "relaxed_in": "r²SCAN", "starting_structure": "a calculated one from the Alexandria database"}, "values": {"sites": {"Rb": {"Vzz_1e21_V_per_m2": 4.33, "asymmetry": 0.26, "isotope": "87Rb", "quadrupole_coupling_size_MHz": 14.0, "highest_NQR_line_MHz": 7.07}, "Se": {"Vzz_1e21_V_per_m2": -10.9, "asymmetry": 0.41}, "I": {"Vzz_1e21_V_per_m2": -212, "asymmetry": 0.06, "Vzz_axis": "at 86° to its shortest bond (to O)", "isotope": "127I", "quadrupole_coupling_size_MHz": 3527, "highest_NQR_line_MHz": 1057}, "O1": {"Vzz_1e21_V_per_m2": 18.2, "asymmetry": 0.07, "isotope": "17O", "quadrupole_coupling_size_MHz": 11.2, "highest_NQR_line_MHz": 3.37}, "O2": {"Vzz_1e21_V_per_m2": 18.5, "asymmetry": 0.07, "isotope": "17O", "quadrupole_coupling_size_MHz": 11.4, "highest_NQR_line_MHz": 3.43}, "O3": {"Vzz_1e21_V_per_m2": 16.4, "asymmetry": 0.61, "isotope": "17O", "quadrupole_coupling_size_MHz": 10.1, "highest_NQR_line_MHz": 2.86}}}, "ground_state": {"method": "r²SCAN", "program": "dft", "energy_above_hull_meV_per_atom": 30, "magnetic_order": "none"}, "notes_on_the_results": {"notes": ["By Löwdin's projections, I's p orbital along the axis of Vzz holds 1.96 electrons, and the two across it 0.77 each on average. These counts move charge from anions to cations, so they compare only between sites with like neighbours, and to about 0.03 electron. In our tests such counts followed large changes of a gradient, but not always those of about 10%."]}, "run_times": {"this_property": ["r²SCAN single point with electric field gradients (12 atoms, 200 k-points): 24 s on 4 vCPUs (Intel Xeon).", "r²SCAN single point (12 atoms, 200 k-points): 34 s on 4 vCPUs (Intel Xeon).", "Together these used 3.9 vCPU-minutes."]}}